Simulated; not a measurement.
{"formula": "COSCl2", "space_group": "P2_1/c", "property": "refractive index and optical absorption", "method": {"name": "r²SCAN+rVV10 by independent particles, moved to HSE06's gap, without excitons, local fields, phonons or spin–orbit coupling", "program": "dft", "known_error": "In our tests on three crystals of molecules or rare-gas atoms the refractive index was 6 to 9% too high, partly because their relaxed cells are denser than the measured ones."}, "notes": ["Local fields, which are strong in a molecule or a molecular ion, would lower the index most along its bonds, and can halve the birefringence, though they hardly changed a carbonate's.", "The onsets rest on HSE06's gap, which is too narrow in such crystals, and leave out excitons, which lower a real edge and so take back much of that error, or reverse it. In our two tests, that gap lay 0.3 and 0.4 eV above the measured edge of absorption.", "Coordinates of k are in the reciprocal axes of the conventional cell.", "The remaining notes are on the crystal's structure and ground state.", "In a crystal of molecules, the gap in r²SCAN+rVV10 was typically 35 to 45% narrower than by G₀W₀ in our tests."], "structure": {"cell": {"a": 5.801, "b": 10.454, "c": 6.914, "beta": 97.01}, "sites": [["C", "4e", 0.0326, 0.1624, 0.2446], ["O", "4e", 0.0662, 0.2259, 0.7418], ["S", "4e", 0.2037, 0.57, 0.3505], ["Cl", "4e", 0.2379, 0.0489, 0.358], ["Cl", "4e", 0.4179, 0.7036, 0.4831]], "relaxed_in": "r²SCAN+rVV10", "starting_structure": "a measured one from the Crystallography Open Database"}, "values": {"refractive_index_at_long_wavelengths": 1.83, "electronic_permittivity": 3.36, "refractive_index_at_589_nm": 1.87, "refractive_index_at_589_nm_by_polarisation": {"at 26° from c": 1.57, "along b": 1.92, "at 33° from a": 2.09}, "birefringence_at_long_wavelengths": 0.475, "birefringence_at_589_nm": 0.523, "abbe_number": 29, "onset_of_direct_absorption_at_1_per_μm_eV": 4.51, "onset_above_band_gap_eV": 0.22, "onset_of_direct_absorption_at_10_per_μm_eV": 5.29, "direct_absorption_at_589_nm_per_μm": 0, "efficiency_of_an_ideal_solar_cell_0.5_μm_thick_by_direct_absorption_percent": 0.0}, "ground_state": {"method": "r²SCAN+rVV10", "program": "dft", "energy_above_hull_meV_per_atom": 98, "magnetic_order": "none"}, "notes_on_the_results": {"notes": ["Every transition is moved up by 1.03 eV, which makes the least direct gap 4.38 eV, as in HSE06. The band gap in HSE06 is 4.30 eV, and without phonons nothing is absorbed between the two.", "The transition across r²SCAN+rVV10's least direct gap, at the zone-boundary point k = (0.5, 0, 0), is forbidden or nearly so: its Kane energy 2|p|²/m is under 0.01 eV. The first transition at that point whose mean Kane energy is 1 eV or more lies 1.15 eV higher.", "Some polarisation reaches 1 per μm at 4.47 eV, and at 4.81 eV all of them do, a spread of 0.34 eV. The first polarisation lies at 21° from a and the last along c, 77° apart.", "Up to 11 eV, the mean ε₂, smoothed by 0.1 eV, has peaks of 3.5 at 5.6 eV, 6.0 at 7.1 eV and 4.7 at 9.0 eV.", "The remaining notes are on the crystal's structure and ground state.", "Its volume ends 6% smaller than in the measured structure from which it began. The calculation leaves out thermal and zero-point expansion."]}, "run_times": {"this_property": ["HSE06 single point with band energies (20 atoms, 20 k-points, bands at 7 k-points): 20 s on 16 vCPUs (AMD EPYC).", "r²SCAN+rVV10 single point with independent-particle optics (20 atoms, 40 k-points, 140 bands, k·p interpolation between the k-points): 68 s on 4 vCPUs (AMD EPYC).", "r²SCAN+rVV10 single point with independent-particle optics (20 atoms, 40 k-points, 1 k-point for the optics, 37 empty bands): 14 s on 16 vCPUs (AMD EPYC).", "Together these used 14 vCPU-minutes."]}}